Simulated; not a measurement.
{"formula": "La4GeAs2Se", "space_group": "P2/m", "property": "band gap", "method": {"name": "HSE06, without phonons or spin–orbit coupling", "program": "dft", "known_error": "In our tests HSE06 closed several narrow gaps, of up to 0.3 eV, and an optical one of 0.75 eV. A zero can also be false where the real crystal has a lower symmetry."}, "notes": ["The calculation keeps the crystal's symmetry, so it could miss a gap that needs orbitals or charges to order, or atoms to pair."], "values": {"band_gap_eV": 0.0}, "structure": {"cell": {"a": 7.568, "b": 4.355, "c": 7.571, "beta": 109.26}, "sites": [["La", "2m", 0.2427, 0, 0.745], ["La", "2n", 0.2482, 0.5, 0.2519], ["Ge", "1a", 0, 0, 0], ["As", "1f", 0, 0.5, 0.5], ["As", "1g", 0.5, 0, 0.5], ["Se", "1e", 0.5, 0.5, 0]], "relaxed_in": "r²SCAN+rVV10", "starting_structure": "a calculated one from the Alexandria database"}, "ground_state": {"method": "r²SCAN+rVV10", "program": "dft", "energy_above_hull_meV_per_atom": 14, "band_gap_eV": 0.0, "magnetic_order": "none"}, "run_times": {"this_property": ["HSE06 single point with band energies (8 atoms, 54 k-points, bands at 7 k-points): 29 s on 16 vCPUs (AMD EPYC)."]}}